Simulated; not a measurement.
{"formula": "CaLa2Rh", "space_group": "R3m", "property": "a calculation that gave no result", "of": {"calculation": "small strains"}, "method": {"name": "small strains, for the crystal as relaxed in r²SCAN", "program": "The DFT code for the ground state"}, "caution": "The crystal's structure or ground state is in some doubt; see the notes after the results.", "structure": {"cell": {"a": 4.13, "c": 29.822}, "sites": [["Ca", "3a", 0, 0, 0], ["La", "3a", 0, 0, 0.2198], ["La", "3a", 0, 0, 0.4474], ["Rh", "3a", 0, 0, 0.8344]], "relaxed_in": "r²SCAN", "starting_structure": "a calculated one from the Alexandria database"}, "ground_state": {"method": "r²SCAN", "program": "dft", "energy_above_hull_meV_per_atom": 32, "magnetic_order": "antiferromagnetic"}, "notes_on_the_results": {"notes": ["A strained cell's electrons did not reach self-consistency.", "The remaining notes are on the crystal's structure and ground state.", "DFT often gives a metal weak moments that the real one lacks, so this one's may not be real."]}, "run_times": {"this_calculation": ["r²SCAN relaxation in a fixed cell for the elastic constants, with its SCF unconverged, 21 runs (8 atoms, 15×15×15 k-mesh, spin-polarised): from 15 min to 1.9 h (1 step) on 16 vCPUs, summing to 17 h.", "r²SCAN relaxation in a fixed cell for the elastic constants, 6 runs (8 atoms, 15×15×15 k-mesh, spin-polarised): from 50 min (5 steps) to 2.0 h (6 steps) on 16 vCPUs, summing to 7.9 h.", "r²SCAN relaxation in a fixed cell for the elastic constants (8 atoms, 15×15×15 k-mesh, spin-polarised, 3 steps): 4.1 min on 16 vCPUs (AMD EPYC).", "r²SCAN single point for the elastic constants (8 atoms, 15×15×15 k-mesh, spin-polarised): 2.8 min on 16 vCPUs (AMD EPYC).", "Together these used 406 vCPU-hours."]}}